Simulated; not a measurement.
{"formula": "VFePt14", "space_group": "P4/mmm", "property": "magnetic ground state among collinear orders", "method": {"name": "r²SCAN", "program": "dft", "known_error": "On metals of V to Ni other than oxides and halides in our tests, it told rightly whether a magnet has a net moment or is an antiferromagnet in 82 of 96, made strong magnets' net moments 14% too large on average, and gave moments to 13 of 22 that have no magnetic order. Its competing phases and elements may have used any of our builds. Put on one zero, their energies agreed within 0.13 meV per atom in nine of ten, but about one magnetic run in fifty ended in another state."}, "notes": ["The moments are spins alone, and a site's is that within a sphere whose radius is about 0.4 of its atom's shortest bond.", "A label such as Pt1 counts that element's sites, in the structure's order.", "The values with spin–orbit coupling rest on a further run, with no atom moved and the spins started along c. All the others leave it out.", "The polarisation is averaged over about 0.1 eV.", "Moments that are too large can reverse the polarisation's sign, as they do in iron.", "r²SCAN puts the magnetic metals Cr, Fe and Co too low in energy beside many of their compounds, so one that has been made can seem unstable, most of all where that element is among its competing phases.", "In our tests r²SCAN made most magnetic metals' net moments too large, a few by over half. A weak moment can be several times too large, and even a large one may not be real."], "caution": "Some of these results are doubtful; see the notes after them.", "values": {"magnetic_order": "ferromagnetic", "kind_of_order_is_decided_in_this_method": false, "net_moment_μB_per_formula_unit": 6.38, "magnetisation_T": 0.31, "site_moments_μB": {"V": 1.1, "Fe": 3.56, "Pt1": 0.11, "Pt3": 0.09, "Pt4": 0.17, "Pt5": 0.15}, "spin_polarisation_at_fermi_level_percent": 4, "with_spin_orbit": {"sizes_of_spin_moments_μB": {"V": 1.05, "Fe": 3.54, "Pt": {"from": 0.01, "to": 0.18}}, "net_spin_moment_μB_per_formula_unit": 6.27}, "without_it_on_the_same_k_points": {"sizes_of_spin_moments_μB": {"V": 1.11, "Fe": 3.56, "Pt": {"from": 0.02, "to": 0.21}}, "net_spin_moment_μB_per_formula_unit": 6.66}, "list_of_orders": [{"order": "parallel spins", "energy_meV_per_magnetic_atom": -9.6}, {"order": "spins opposed in all of the Fe–Fe pairs at 5.53 Å and all at 7.84 Å", "energy_meV_per_magnetic_atom": -0.2}, {"order": "parallel spins on Fe with V opposed", "energy_meV_per_magnetic_atom": 0}, {"order": "spins opposed in 1/4 of the Fe–Fe pairs at 5.53 Å and all at 7.84 Å", "energy_meV_per_magnetic_atom": 0.7}]}, "structure": {"cell": {"a": 5.515, "c": 7.88}, "sites": [["V", "1a", 0, 0, 0], ["Fe", "1c", 0.5, 0.5, 0], ["Pt", "1b", 0, 0, 0.5], ["Pt", "1d", 0.5, 0.5, 0.5], ["Pt", "2e", 0, 0.5, 0.5], ["Pt", "2f", 0, 0.5, 0], ["Pt", "8r", 0.249, 0.249, 0.2403]], "relaxed_in": "r²SCAN", "starting_structure": "a calculated one from the Alexandria database"}, "ground_state": {"method": "r²SCAN", "program": "dft", "energy_above_hull_meV_per_atom": 25}, "notes_on_the_results": {"notes": ["By their coarse meshes of k-points, the list's energies can be several meV off.", "The magnetic order is undecided, since the lowest states are too close to rank with confidence. One of them has a net moment of 0.6 μB per formula unit, and the values are for another.", "This is the lowest state found from nine collinear starts. The list's distances and energies, per V or Fe atom, are from rougher runs with fewer k-points, on the structure relaxed from parallel spins. With the two compared states relaxed and with the full k-points, the best other state lies 1.0 meV per V or Fe atom higher. The list leaves out further states, from +2.2 up."]}}